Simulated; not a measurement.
{"formula": "Ba2TiO4", "space_group": "P2_1/c", "property": "vacancy", "of": {"defect": "Ti vacancy", "charge": 0}, "method": {"name": "r²SCAN supercell, relaxed in a fixed cell", "program": "dft", "known_error": "In 25 pure metals the vacancy's energy was 0.3 eV from the measured one on average and up to 1.1 eV off, and five vacancies other than O's in compounds with a gap were 0.2 to 1.1 eV too low; no alloy or metallic compound was checked, and of magnetic compounds only two oxides, whose O vacancies were 0.3 and 0.9 eV too high."}, "notes": ["It is in a supercell of 112 atoms that repeats every 13.1 Å.", "In the compound the chemical potential of Ti is at most its element's, and wherever it is lower, the vacancy costs less by as much.", "Only the neutral defect was calculated, though in a crystal with a gap a charged one may cost less.", "The remaining notes are on the crystal's structure and ground state.", "In a wide-gap oxide of Ti, V, Nb, Ta, Mo or W, the gap in r²SCAN is typically 0 to 15% below the measured edge of absorption, by our tests."], "caution": "Some of these results are doubtful; see the notes after them.", "structure": {"cell": {"a": 6.148, "b": 7.682, "c": 11.873, "beta": 117.45}, "sites": [["Ba", "4e", 0.0251, -0.0011, 0.3007], ["Ba", "4e", 0.3069, 0.1594, 0.0743], ["Ti", "4e", 0.3434, 0.72, 0.0828], ["O", "4e", 0.1424, 0.6755, 0.6375], ["O", "4e", 0.2591, 0.6813, 0.4281], ["O", "4e", 0.2791, 0.0091, 0.5655], ["O", "4e", 0.3336, 0.2397, 0.8116]], "relaxed_in": "r²SCAN", "starting_structure": "a measured one from the Crystallography Open Database"}, "values": {"formation_energy_with_its_atom_put_in_its_element_eV": 12.58, "element_as": "ω-Ti (space group P6/mmm, lower in r²SCAN than its usual form)", "change_of_net_moment_muB": 0.0}, "ground_state": {"method": "r²SCAN", "program": "dft", "energy_above_hull_meV_per_atom": 0, "magnetic_order": "none"}, "notes_on_the_results": {"notes": ["With no atom moved, it would take 18.41 eV in a run without spin, and perhaps far less with spin.", "Relaxing moves the nearest atoms: 4 O by between 0.97 Å inwards and 0.41 Å outwards. That counts only the distance from the site, and the whole move is up to 1.81 Å. The distances that shorten by 0.4 Å or more, to under 3.6 Å, are 1 Ba–O from 3.08 to 2.64 Å, 1 Ba–O from 4.05 to 2.80 Å, 1 Ba–O from 3.47 to 3.05 Å, 2 O–O from 2.96 to 1.46 Å, 1 Ba–O from 3.66 to 3.19 Å, 2 Ba–O from 3.79 to 3.30 Å and 2 more, which may include new bonds.", "The crystal's gap in r²SCAN is 4.80 eV, and the vacancy leaves 8.0 electrons in it, about 0.8 eV above the valence band (from 0.6 to 1.0 eV in this cell), and 2.0 empty states in it, about 4.4 eV above the valence band.", "A learned potential (PET-OMat) gave DFT its first guess. It also pushed the atoms around this vacancy to look for other minima, and the lowest that it reached in that way led DFT to the form that counts. Such a search can miss a still lower one. Six further starting structures for DFT had a new bond or two between the vacancy's anions. Those gave no clearly lower form. Also relaxed: the same site from the undistorted crystal, 0.10 eV higher (its largest move is O's 1.77 Å, its shortest new contact is O–O at 1.48 Å and its highest filled level lies about 1.2 eV above the valence band); the same site from a starting structure with bonded anions, 0.50 eV higher (its largest move is Ba's 1.29 Å, its shortest new contact is O–O at 1.48 Å and its highest filled level lies about 1.0 eV above the valence band); the same site from a starting structure with bonded anions, 0.60 eV higher (its largest move is O's 1.72 Å, its shortest new contact is O–O at 1.45 Å and its highest filled level lies about 0.9 eV above the valence band)."]}, "run_times": {"this_property": ["The learned potential PET-OMat, relaxations of a supercell with a vacancy (111 atoms, 1 defect position): 99 s on 16 vCPUs (AMD EPYC).", "r²SCAN relaxation in a fixed cell, 9 runs (4 k-points): from 48 s (112 atoms, 7 steps) to 2.8 min (111 atoms, 17 steps) on 16 vCPUs (AMD EPYC), summing to 18 min.", "r²SCAN single point, 19 runs (111 atoms): from 30 s (4 k-points) to 99 s (4 k-points, spin-polarised) on 16 vCPUs (AMD EPYC), summing to 20 min.", "r²SCAN single point, 2 runs (28 atoms): 14 s (16 k-points) and 19 s (32 k-points) on 4 vCPUs (AMD EPYC).", "Together these used 11 vCPU-hours.", "Its runs, timed or not, include those on the perfect crystal, but not any shared ones behind its element's energy."]}}